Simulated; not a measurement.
{"film": "amorphous In–Ga oxide (In:Ga = 1:2)", "defect": "one added H", "method": "Plane-wave PAW DFT in VASP 6.6.1, with the potentials In_d, Ga_d_GW, Zn, O and H, at 450 eV, in a periodic amorphous cell of about 72 metal atoms, made self-consistent at the one k-point (¼, ¼, ¼). Each run begins with a rough one in PBEsol, which in a charged cell gives a BRMIX warning, as it starts from neutral atoms. Every run is a single point at a structure that r²SCAN relaxed in our DFT code, in a cell that a learned potential had quenched. A defect's structure is a minimum from a search about one site. It needn't be the lowest there, nor its charge the stable one. The cell has one defect for about 100 O, and a uniform background cancels any charge. Its O are matched to the perfect film's by the least movement, which also names any vacant site, and a distance from the defect is from the nearest of that site and its H. The O K edge is the absorption of X-rays by one O's 1s electron, in the dipole approximation, as the mean of three polarisations. The cell is made self-consistent, without spin, with a whole 1s electron or half of one taken from that O and from the cell, in the meta-GGA r²SCAN or LAK. With that density held, the empty levels are found at four special k-points. A line's energy is its level, plus the cost in total energy of the whole hole in the same functional, plus one constant for each method, which puts crystalline ZnO's highest peak at 537.6 eV, the median of seven published spectra, which span 1.1 eV. Lines are Gaussians, 1 eV wide at half height, and there are no vibrations or excitations of a second electron. Everything is for 528 to 548 eV. The edge is where the cross-section first reaches 0.25 Mb, the mean energy is weighted by it, and a peak is a maximum that stands out by 3% of the highest. An initial-state shift is the depth of r²SCAN's 1s level with no hole, less the mean in the perfect cell. For that, the levels of the half of the atoms that lie furthest from the defect are aligned with the perfect cell's. The O is the hydroxyl's, or at a vacancy the one within 4 Å whose level the vacancy changes most, up or down. It's compared with the O at the same site of the perfect film. A film's spectrum would be the mean over all its O. The initial-state shifts aren't corrected for the charged defect's periodic images or background. In, Ga and Zn count as bonded to O within 2.65, 2.35 and 2.5 Å, and to H within 2.45, 2.2 and 2.25, and H to O within 1.3.", "film's_making": "The film is modelled by 8 cubic, periodic and stoichiometric cells of 180 atoms, with no surface and no hydrogen of their own. A learned potential cooled each from a melt, at 10 K/ps from 1,900 to 700 K, at no pressure. r²SCAN relaxed the cells to zero pressure, though a cube keeps a shear stress of about 1 GPa, and aged them: it put a vacancy (neutral, and +2) or a proton at each O, or a hydride beside each metal atom, relaxed, undid that and relaxed again, and kept any form that was over 0.04 eV lower with no O–O or metal–metal bond. A wider search can still find lower ones. A sputtered or ALD film isn't made so, and its structure may differ.", "known_errors": "At three sites in r²SCAN with a whole hole, a 3×3×3 mesh in place of the four k-points changed the cross-section by 1% on average, and moved the edge and peaks by at most 0.1 eV, though a faint peak can come or go. No larger cell was tried, and no second code has repeated a spectrum.", "lab_check": "Six measured peaks of crystalline β-Ga₂O₃, In₂O₃ and Mg(OH)₂ were compared with our nearest ones. On the scale that we had fixed beforehand, from the highest peaks of ZnO and MgO, r²SCAN's with a whole hole were 1.0 eV off on average, or 30% of the peaks' spacing, which misses our bar of 15%. That matched different peaks of MgO, so after seeing the spectra we set the scale here on ZnO alone. On it the miss is 0.5 eV (15%) with a whole hole in either functional, which is no fresh test. Half a hole does as well on the oxides, but gives no separate first peak in the hydroxide. The heights weren't checked, and we found no measured spectrum of a film like these or of a defect.", "series": "O K edges: added H atoms in amorphous In–Ga oxide (In:Ga = 1:2)", "cell": {"name": "cell 5, site 87", "atoms_with_no_defect": "In24 Ga48 O108", "side_Å": 13.04, "film's_density_g/cm³": 5.82}, "charge": "+1", "hydrogen_is": "a hydroxyl", "atoms_within_4_Å_of_the_defect_or_described_below,_by_their_numbers_in_this_cell,_xyz_in_Å": "H 180: 0.00 0.00 0.00; O 178: -0.54 -0.14 0.83; O 97: 0.34 0.93 -1.31; Ga 48: -0.09 2.24 -0.09; Ga 55: -2.16 -1.00 0.33; Ga 69: 0.11 -1.56 2.00; O 158: -1.76 -1.47 -1.40; O 100: 1.40 2.13 1.08; In 4: -0.89 -0.09 -2.72; O 140: -1.91 2.16 0.28; O 87: 1.32 -2.58 1.10; O 98: 1.97 -1.83 -1.62; O 145: 3.00 0.56 -0.74; O 133: 1.28 -0.39 2.89; O 179: -1.59 -2.27 1.57; Ga 66: 2.06 0.88 -2.36; Ga 51: 1.21 1.47 2.80; Ga 34: 3.39 -1.20 -0.47; O 156: 0.98 0.01 -3.63; O 78: -0.54 1.77 3.28; In 12: 1.11 -3.52 -0.72; Ga 33: 3.17 2.02 0.39; O 73: -1.87 1.78 -2.93", "O": "atom 178", "is": "a hydroxyl's O", "neighbours_(and_how_many_O_each_metal_has)": "Ga at 1.90 Å (4 O), Ga at 1.95 Å (5 O); H at 1.002 Å", "from_the_defect_Å": 1.0, "in_the_perfect_film": "Ga at 1.84 Å (4 O), Ga at 1.86 Å (4 O), Ga at 2.00 Å (5 O)", "moved_from_there_Å": 0.33, "initial-state_shift_in_r²SCAN_eV": 0.75, "of_which_the_change_from_the_perfect_film_eV": 0.86, "absorption_in_the_perfect_film": {"cross-section_in_Mb_at_every_0.5_eV_from_528_eV": {"r²SCAN, whole hole": "0.00 0.00 0.00 0.00 0.00 0.00 0.03 0.09 0.18 0.35 0.60 0.84 0.96 0.84 0.75 0.78 0.77 0.76 0.72 0.59 0.52 0.55 0.69 0.74 0.75 0.77 0.73 0.64 0.60 0.54 0.42 0.40 0.44 0.46 0.45 0.44 0.45 0.46 0.46 0.44 0.42", "r²SCAN, half a hole": "0.00 0.00 0.00 0.00 0.00 0.01 0.04 0.10 0.18 0.29 0.44 0.68 0.87 0.87 0.80 0.82 0.95 0.98 0.83 0.64 0.57 0.66 0.73 0.73 0.82 0.94 0.91 0.83 0.83 0.71 0.57 0.55 0.56 0.55 0.52 0.52 0.54 0.55 0.53 0.51 0.51", "LAK, whole hole": "0.00 0.00 0.00 0.00 0.00 0.01 0.04 0.10 0.20 0.39 0.62 0.84 0.92 0.80 0.75 0.77 0.71 0.70 0.67 0.56 0.50 0.54 0.67 0.71 0.71 0.72 0.69 0.62 0.60 0.55 0.43 0.40 0.44 0.45 0.45 0.43 0.44 0.45 0.46 0.43 0.41"}, "peaks_in_eV_(and_Mb)": {"r²SCAN, whole hole": "533.9 (0.96), 535.6 (0.79), 540.5 (0.77), 546.8 (0.47)", "r²SCAN, half a hole": "534.2 (0.89), 536.3 (0.99), 540.6 (0.95), 546.4 (0.55)", "LAK, whole hole": "533.9 (0.92), 540.5 (0.72), 546.8 (0.46)"}, "edge_eV": {"r²SCAN, whole hole": 532.23, "r²SCAN, half a hole": 532.33, "LAK, whole hole": 532.16}, "mean_energy_eV": {"r²SCAN, whole hole": 539.23, "r²SCAN, half a hole": 539.62, "LAK, whole hole": 539.22}}, "absorption_with_the_defect": {"cross-section_in_Mb_at_every_0.5_eV_from_528_eV": {"r²SCAN, whole hole": "0.00 0.00 0.00 0.00 0.00 0.00 0.00 0.00 0.01 0.04 0.11 0.22 0.38 0.52 0.66 0.72 0.71 0.86 1.16 1.13 0.90 0.81 0.89 1.04 1.08 1.06 1.01 0.88 0.79 0.67 0.52 0.43 0.38 0.36 0.36 0.36 0.38 0.40 0.40 0.42 0.43", "r²SCAN, half a hole": "0.00 0.00 0.00 0.00 0.00 0.00 0.00 0.00 0.02 0.06 0.11 0.19 0.29 0.44 0.59 0.64 0.65 0.62 0.67 0.83 0.91 0.84 0.74 0.80 1.05 1.31 1.37 1.28 1.23 1.10 0.87 0.65 0.54 0.51 0.48 0.48 0.49 0.48 0.50 0.53 0.54", "LAK, whole hole": "0.00 0.00 0.00 0.00 0.00 0.00 0.00 0.00 0.01 0.05 0.11 0.21 0.37 0.50 0.63 0.70 0.72 0.91 1.18 1.08 0.83 0.75 0.82 0.99 1.03 1.01 0.98 0.87 0.77 0.68 0.55 0.47 0.41 0.37 0.36 0.35 0.37 0.40 0.40 0.41 0.42"}, "peaks_in_eV_(and_Mb)": {"r²SCAN, whole hole": "537.2 (1.20), 539.9 (1.08)", "r²SCAN, half a hole": "537.9 (0.91), 540.8 (1.38)", "LAK, whole hole": "537.1 (1.20), 539.9 (1.04)"}, "edge_eV": {"r²SCAN, whole hole": 533.61, "r²SCAN, half a hole": 533.81, "LAK, whole hole": 533.63}, "mean_energy_eV": {"r²SCAN, whole hole": 539.9, "r²SCAN, half a hole": 540.63, "LAK, whole hole": 539.93}}, "change_from_the_perfect_film_eV": {"edge": {"r²SCAN, whole hole": 1.38, "r²SCAN, half a hole": 1.48, "LAK, whole hole": 1.47}, "mean energy": {"r²SCAN, whole hole": 0.67, "r²SCAN, half a hole": 1.01, "LAK, whole hole": 0.71}}, "run_times": ["r²SCAN ground state, with core levels and field gradients, in VASP, 2 runs (180 to 181 atoms): 662 to 728 s each on 16 vCPUs (Intel Xeon).", "r²SCAN single point with a core hole, and its absorption at that density, in VASP, 2 runs (180 to 181 atoms): 1,954 to 3,068 s each on 16 vCPUs (AMD EPYC).", "r²SCAN single point with half a core hole, and its absorption at that density, in VASP, 2 runs (180 to 181 atoms): 1,716 to 2,579 s each on 16 vCPUs (Intel Xeon).", "LAK single point with a core hole, and its absorption at that density, in VASP, 2 runs (180 to 181 atoms): 2,542 to 3,242 s each on 16 vCPUs (AMD EPYC, Intel Xeon).", "LAK ground state, with core levels and field gradients, in VASP, 2 runs (180 to 181 atoms): 679 to 1,024 s each on 16 vCPUs (AMD EPYC, Intel Xeon)."]}